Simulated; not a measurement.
{"formula": "Sr2ZnSi2O7", "space_group": "P-42_1m", "property": "doping limits", "method": {"name": "r²SCAN supercells of the charged native defects, at one k-point, corrected for their size, and set against HSE06's band edges", "program": "VASP 6.6.1, with our DFT code for the band edges and the permittivity, and pydefect 0.10.1 for the correction", "known_error": "Where two crystals' limits differed by 0.75 eV or more, the one with the lower value had reached the higher measured carrier density in 26 of 26 p-type pairs, mostly against three oxides, and 36 of 47 n-type ones, and in wide gaps the limits can be too hopeful by 0.7 eV or more."}, "notes": ["The limits are from vacancies of Sr, Zn, Si and O; the vacancy of a whole Si₂O₇ ion; interstitial Sr, Zn, Si and O; the antisites O on Sr, O on Zn, O on Si, Sr on O, Zn on O, Si on O, Si on Sr, Si on Zn and Zn on Si. Net charges are in brackets, with any spin. With its electrons paired, each is taken at its usual charges, or, if it has none, at growing charges of both signs, up to one that is too great for it, and beyond 4 only as far as its ions' full charges lead. Unpaired electrons are tried where one of those states has a level for them. A listed state needn't be the defect's stable one anywhere in the gap, and at a high charge may include carriers that the host traps beside it. No molecular ion was calculated as an interstitial. The supercell has 48 atoms, and its images lie 9.5 Å apart. There, at one mean-value k-point, away from Γ, VASP relaxed 151 defect structures with PBEsol, and then, with r²SCAN, each defect's best at each charge that it held. A relaxation stops, often at its first step in the second functional, once it is predicted to gain under 4 meV more in the first or 8 meV in the second, and that gain is counted. One that runs out of steps may have up to 50 meV left. The size correction (after Kumagai and Oba) uses a static permittivity of 6.9 to 8.8 by axis.", "A limit is the Fermi level at which the first of these native defects costs nothing, and says nothing of whether a dopant dissolves or is shallow.", "The remaining notes are on the crystal's structure and ground state.", "The gap in r²SCAN is typically 20 to 30% too narrow, by our tests."], "caution": "Some of these results are doubtful; see the notes after them.", "values": {"host_band_gap_eV": 5.81, "p_type_limit_above_valence_band_eV": null, "n_type_limit_below_conduction_band_eV": 0.73, "growth_for_these_limits": "the best for each doping", "are_only_lower_bounds": true}, "structure": {"cell": {"a": 8.002, "c": 5.169}, "sites": [["Sr", "4e", 0.1655, 0.6655, 0.4931], ["Zn", "2a", 0, 0, 0], ["Si", "4e", 0.3613, 0.8613, 0.0529], ["O", "2c", 0, 0.5, 0.8393], ["O", "4e", 0.3603, 0.8603, 0.7432], ["O", "8f", 0.0799, 0.1903, 0.8012]], "relaxed_in": "r²SCAN", "starting_structure": "a calculated one from the Materials Project"}, "ground_state": {"method": "r²SCAN", "program": "our DFT code", "energy_above_hull_meV_per_atom": 0, "magnetic_order": "none"}, "notes_on_the_results": {"notes": ["Aligned by the mean electrostatic potential, HSE06's valence-band top lies 0.91 eV below r²SCAN's, and its conduction-band bottom 0.31 eV above r²SCAN's, whose gap is 4.59 eV with the supercell's settings. The chemical potentials are bounded by the crystal's competing phases, calculated in our DFT code with r²SCAN at 0 K, and by O₂ at 1000 K and 1 bar, with free energies from CODATA and the NIST-JANAF tables. Any lower form of its own formula is ignored.", "p-type limit: not settled, since the whole cell rearranged around one form of Zn on O (4+), which might pin first. The structures that did settle put it at 1.14 eV or more, counted from the valence-band top into the gap. With the Fermi level at that value, Si on Zn (2+) costs nothing. This is with chemical potentials, counted from the elements at 0 K, of −5.49 eV for Sr, −2.17 eV for Zn, −7.70 eV for Si and −1.10 eV for O, in equilibrium with O₂ gas at 1000 K and 1 bar, solid ZnO from the Materials Project and solid Sr₂SiO₄ from the Materials Project.", "In that growth, with the Fermi level at the valence-band top, the formation energies, in the order in which the donors would pin it, are −2.28 eV for Si on Zn (2+), −2.00 eV for interstitial Sr (2+), −1.93 eV for interstitial Zn (2+), −0.72 eV for the O vacancy (2+), −1.13 eV for the Si₂O₇ vacancy (6+), −0.68 eV for Sr on O (4+), 0.10 eV for Zn on O (4+), 0.28 eV for the Si₂O₇ vacancy (5+, spin 1/2), 0.44 eV for Zn on O (3+, spin 1/2), 0.54 eV for Sr on O (3+, spin 1/2), 2.76 eV for Si on O (5+, spin 1/2), 2.61 eV for Si on O (4+), 1.34 eV for Zn on O (2+), 2.52 eV for Sr on O (2+), 10.51 eV for Si on O (6+), 1.94 eV for interstitial Zn (+, spin 1/2), 6.89 eV for O on Zn (2+), 7.96 eV for O on Sr (2+, spin 1), 8.45 eV for Si on O (2+), 5.39 eV for O on Zn (+, spin 1/2), 5.62 eV for Zn on O (+, spin 1/2), 5.67 eV for O on Si (+, spin 1/2), 7.40 eV for O on Sr (+, spin 1/2) and 12.06 eV for Si on O (+, spin 1/2). Where a defect costs more at a greater charge, by these energies it never takes that charge with the Fermi level in the gap. For a lower form of the O vacancy (2+), interstitial Si (4+), a lower form of Sr on O (4+), a lower form of Si on O (6+), Si on O (3+) and Si on Sr (2+) there is only a rough estimate from PBEsol, by which each would pin the Fermi level later. Si on Zn (2+) has 4 O at 1.65 Å, where Zn had 4 O at 1.95 Å.", "n-type limit: 0.73 eV, counted from the conduction-band bottom into the gap. With the Fermi level there, the Sr vacancy (2−) costs nothing. This is in the growth that favours n-type doping most, with chemical potentials, counted from the elements at 0 K, of −3.18 eV for Sr, 0.00 eV for Zn, −2.55 eV for Si and −3.54 eV for O, in equilibrium with elemental Zn, solid SrSiO₃ from the Materials Project and solid Sr₂SiO₄ from the Materials Project.", "In that growth, with the Fermi level at the conduction-band bottom, the formation energies, in the order in which the acceptors would pin it, are −1.47 eV for the Sr vacancy (2−), −1.13 eV for Zn on Si (2−), −0.64 eV for the Zn vacancy (2−), −0.44 eV for interstitial O (2−), −0.07 eV for O on Sr (4−), 0.38 eV for O on Zn (4−), 0.91 eV for the Si vacancy (4−), 1.24 eV for O on Sr (3−, spin 1/2), 1.99 eV for O on Zn (3−, spin 1/2), 4.05 eV for O on Si (4−), 4.20 eV for Zn on O (3−, spin 1/2), 6.00 eV for Zn on O (4−), 5.43 eV for O on Si (3−, spin 1/2), 1.83 eV for interstitial O (−, spin 1/2), 3.87 eV for O on Sr (2−), 4.31 eV for Zn on O (2−), 4.33 eV for O on Zn (2−), 2.17 eV for Zn on Si (−, spin 1/2), 5.47 eV for Si on O (2−), 8.83 eV for Sr on O (3−, spin 1/2), 13.26 eV for Sr on O (4−), 3.35 eV for the Zn vacancy (−, spin 1/2), 7.58 eV for O on Si (2−), 3.80 eV for the Sr vacancy (−, spin 1/2), 7.76 eV for Sr on O (2−, spin 1), 4.14 eV for Zn on O (−, spin 1/2), 6.08 eV for Si on O (−, spin 1/2), 7.27 eV for Sr on O (−, spin 1/2), 7.47 eV for O on Zn (−, spin 1/2), 7.79 eV for O on Sr (−, spin 1/2) and 10.24 eV for O on Si (−, spin 1/2). Where a defect costs more at a greater charge, by these energies it never takes that charge with the Fermi level in the gap. For the Si vacancy (3−), a lower form of O on Sr (3−, spin 1/2), O on Si (6−), a lower form of Zn on O (2−), a lower form of Zn on O (4−) and Si on O (4−) there is only a rough estimate from PBEsol, by which each would pin the Fermi level later. Around the Sr vacancy (2−), its 8 nearest O (at first 2.55 to 2.78 Å away) move by up to 0.3 Å outwards and 0.2 Å inwards.", "HSE06 often falls short in a gap this wide. DD-RSH-CAM, a hybrid whose exact exchange follows the crystal's screening in r²SCAN, puts the band edges 8.2 eV apart, by our DFT code and without spin–orbit coupling. In oxides that is often 0.5 eV or more too wide. With its edges in place of HSE06's, the same defects would give an n-type limit of 1.37 eV. That can't be trusted across so large a difference, but the limits from HSE06 are probably too hopeful.", "O on Sr (4+), O on Sr (3+), O on Zn (4+), O on Zn (3+) and O on Si (2+) are left out, since each doesn't hold that charge here, and takes electrons from the valence band or from distant atoms. Si on O (3−) is left out, since it doesn't hold that charge here, and gives electrons to the conduction band or to distant atoms. Whether a defect holds a charge was tested only in PBEsol or r²SCAN, so a state that is left out might be held with the Fermi level between r²SCAN's band edge and HSE06's. A hole or an electron in a wide orbital that is made of a band's own states is taken to move with that band's edge from r²SCAN to HSE06. The formation energies above include that change, which is 1.83 eV for O on Sr (2+, spin 1), 0.91 eV for O on Sr (+, spin 1/2), 1.83 eV for O on Zn (2+), 0.91 eV for the Sr vacancy (−, spin 1/2) and 0.62 eV for Sr on O (4−)."]}, "run_times": {"this_property": ["Our DFT code, r²SCAN single point (24 atoms, 24 k-points): 7 s on 4 vCPUs (AMD EPYC 9R45).", "Our DFT code, HSE06 single point (24 atoms, 16 k-points): 37 s on 16 vCPUs (Intel Xeon).", "Our DFT code, r²SCAN single point with band energies (24 atoms, 54 k-points, bands at 4 k-points): 20 s on 4 vCPUs (Intel Xeon).", "Our DFT code, r²SCAN DFPT Γ-point phonons, permittivity and Born charges with their ground state (24 atoms, 24 k-points, further k-points of its own for the field's response): 2.5 min on 4 vCPUs (Intel Xeon 6975P-C).", "pydefect, finite-size charge corrections, 212 runs: 1 to 3 s each on 4 vCPUs (AMD EPYC), summing to 8.1 min.", "Our DFT code, r²SCAN DFPT permittivity and Born charges with their ground state (24 atoms, 24 k-points, further k-points of its own for the field's response): 17 s on 16 vCPUs (AMD EPYC).", "Our DFT code, RPA@r²SCAN dielectric matrix at one q-point with its ground state (24 atoms, 2 k-points, 1,381 empty bands, 150 eV screening cutoff): 28 s on 16 vCPUs (AMD EPYC).", "Our DFT code, DD-RSH-CAM single point (24 atoms, 16 k-points): 37 s on 16 vCPUs (AMD EPYC).", "Its runs, timed or not, include those on the perfect crystal, and any on an element, but not those behind its hull of competing phases."]}}